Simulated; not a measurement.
{"formula": "RbTl(H2PO4)2", "space_group": "P2_1", "property": "electric field gradients and quadrupole couplings", "method": {"name": "r²SCAN", "program": "dft", "known_error": "In our tests on 74 crystals, 83 quadrupole couplings of various elements lay typically 10% from the measured ones, and within 25% four times in five, though small ones can be far off."}, "notes": ["The gradients are for atoms at rest. Vzz is the tensor's principal value of largest size. A coupling is the size of eQVzz/h, for the isotope's tabulated quadrupole moment Q (Stone, IAEA, INDC(NDS)-0833, 2021). A site's number counts its element's sites in the structure's order.", "Spin–orbit coupling is left out, which can move the gradients at and beside Tl. In our tests it moved some heavy elements' by next to nothing, and Bi's in Bi₂Se₃ by over half.", "We haven't compared a gradient at Tl with measurement, so the known error doesn't cover it.", "Our tests had no ²H. Where water or a CH₃, NH₃ or NH₄ group turns, a measured coupling is an average, and can be far smaller.", "The remaining notes are on the crystal's structure and ground state.", "The gap in r²SCAN is typically 20 to 30% too narrow, by our tests.", "With spin–orbit coupling a gap in r²SCAN is usually too narrow, so it needn't be nearer the real one than the gap without."], "caution": "Some of these results are doubtful; see the notes after them.", "values": {"sites": {"Rb": {"Vzz_1e21_V_per_m2": 3.43, "asymmetry": 0.74, "Vzz_axis": "at 73° to its shortest bond (to O)", "isotope": "87Rb", "quadrupole_coupling_size_MHz": 11.1, "highest_NQR_line_MHz": 6.03}, "Tl": {"Vzz_1e21_V_per_m2": 6.01, "asymmetry": 0.44}, "H1": {"Vzz_1e21_V_per_m2": 2.01, "asymmetry": 0.14, "isotope": "2H", "quadrupole_coupling_size_MHz": 0.139, "highest_NQR_line_MHz": 0.109}, "H2": {"Vzz_1e21_V_per_m2": 1.87, "asymmetry": 0.11, "isotope": "2H", "quadrupole_coupling_size_MHz": 0.129, "highest_NQR_line_MHz": 0.1}, "H3": {"Vzz_1e21_V_per_m2": 2.23, "asymmetry": 0.11, "isotope": "2H", "quadrupole_coupling_size_MHz": 0.154, "highest_NQR_line_MHz": 0.119}, "H4": {"Vzz_1e21_V_per_m2": 1.6, "asymmetry": 0.18, "isotope": "2H", "quadrupole_coupling_size_MHz": 0.11, "highest_NQR_line_MHz": 0.088}, "P1": {"Vzz_1e21_V_per_m2": -3.5, "asymmetry": 0.48}, "P2": {"Vzz_1e21_V_per_m2": -3.7, "asymmetry": 0.98}, "O1": {"Vzz_1e21_V_per_m2": 10.8, "asymmetry": 0.78, "isotope": "17O", "quadrupole_coupling_size_MHz": 6.7, "highest_NQR_line_MHz": 1.84}, "O2": {"Vzz_1e21_V_per_m2": 7.97, "asymmetry": 0.16, "isotope": "17O", "quadrupole_coupling_size_MHz": 4.93, "highest_NQR_line_MHz": 1.47}, "O3": {"Vzz_1e21_V_per_m2": 7.94, "asymmetry": 0.12, "isotope": "17O", "quadrupole_coupling_size_MHz": 4.92, "highest_NQR_line_MHz": 1.47}, "O4": {"Vzz_1e21_V_per_m2": 8.19, "asymmetry": 0.18, "isotope": "17O", "quadrupole_coupling_size_MHz": 5.07, "highest_NQR_line_MHz": 1.51}, "O5": {"Vzz_1e21_V_per_m2": 11.4, "asymmetry": 0.67, "isotope": "17O", "quadrupole_coupling_size_MHz": 7.05, "highest_NQR_line_MHz": 1.97}, "O6": {"Vzz_1e21_V_per_m2": 11.2, "asymmetry": 0.69, "isotope": "17O", "quadrupole_coupling_size_MHz": 6.92, "highest_NQR_line_MHz": 1.93}, "O7": {"Vzz_1e21_V_per_m2": 10.5, "asymmetry": 0.72, "isotope": "17O", "quadrupole_coupling_size_MHz": 6.48, "highest_NQR_line_MHz": 1.8}, "O8": {"Vzz_1e21_V_per_m2": 8.37, "asymmetry": 0.24, "isotope": "17O", "quadrupole_coupling_size_MHz": 5.18, "highest_NQR_line_MHz": 1.54}}}, "structure": {"cell": {"a": 6.498, "b": 4.512, "c": 14.281, "beta": 92.52}, "sites": [["Rb", "2a", 0.2328, 0, 0.1234], ["Tl", "2a", 0.2267, 0.4527, 0.6183], ["H", "2a", 0.0336, 0.9493, 0.7595], ["H", "2a", 0.2671, 0.4931, 0.9315], ["H", "2a", 0.26, 0.9569, 0.4355], ["H", "2a", 0.5172, 0.9575, 0.7352], ["P", "2a", 0.249, 0.5049, 0.3734], ["P", "2a", 0.2789, 0.9569, 0.8727], ["O", "2a", 0.126, 0.8053, 0.7976], ["O", "2a", 0.1104, 0.644, 0.2975], ["O", "2a", 0.1525, 0.2617, 0.4303], ["O", "2a", 0.1691, 0.1977, 0.9247], ["O", "2a", 0.3386, 0.6958, 0.9415], ["O", "2a", 0.329, 0.7556, 0.4437], ["O", "2a", 0.4477, 0.3723, 0.3303], ["O", "2a", 0.4712, 0.0624, 0.8264]], "relaxed_in": "r²SCAN", "starting_structure": "a calculated one from the Materials Project"}, "ground_state": {"method": "r²SCAN", "program": "dft", "energy_above_hull_meV_per_atom": 3, "magnetic_order": "none"}, "notes_on_the_results": {"notes": ["Where the asymmetry is near 1, Vzz's sign and axis say little."]}, "run_times": {"this_property": ["r²SCAN single point with electric field gradients (32 atoms, 100 k-points): 12 s on 16 vCPUs (Intel Xeon)."]}}